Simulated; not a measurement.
{"formula": "BAs", "crystal": "BAs", "space_group": "F-43m", "property": "how much a point defect lowers the lattice thermal conductivity", "of": {"defect": "a vacancy on As's site", "site": "4c (0.25, 0.25, 0.25)", "charge": 1, "unpaired_electrons": 0, "masses_amu": {"As": 74.9}, "1e20_per_cm3_as_percent_of_the_atoms": 0.14}, "series": ["Defects on As's site in BAs, at a charge of +1, as scatterers of heat", "A vacancy on As's site in BAs, at each charge, as a scatterer of heat", "A vacancy on As's site in different crystals, at a charge of +1, as a scatterer of heat"], "method": {"programs": "VASP 6.6.1 for the forces, phono3py 4.13 for three-phonon scattering and the Boltzmann equation, FourPhonon 1.3 for four-phonon scattering, and our own scripts for the sum over the three lowest branches, isotope scattering (by Tamura's formula), relaxations, force constants and T-matrix", "steps": ["The defect was relaxed in r²SCAN from only 3 starting structures, which ended within 0.01 eV of each other, and the lowest was kept, so a lower structure may have been missed. Its charge and spin were chosen to give a closed shell, and we haven't checked that this charge is the stable one at any Fermi level.", "It was relaxed in r²SCAN in supercells of 64 and 216 sites, and from r²SCAN's structure in HSE06 and in PBEsol in 64, each at that method's own lattice constants, in a uniform background charge. Since one k-point can distort a defect in the small supercell, r²SCAN relaxed it there with 4 symmetric ones, and the force that one alone then leaves was taken out of the other two methods' relaxations. Its distances and stretching constants are given for the large supercell in r²SCAN, and for the small one in the other two.", "In each of those, force constants were calculated for the first neighbours of the vacant site, and for any far-moved or spin-bearing atoms and their neighbours, by moves of ±0.02 Å, with symmetry used for equivalent atoms. In r²SCAN's small supercell that was done for the nearest 16 atoms, out to about the second neighbours, and every method takes the outer ones' part from there. HSE06 and PBEsol take the change from the small supercell to the large one from r²SCAN. Further out, to about 9 Å, the change in the force constants comes from the defect's strain and the pure crystal's third-order constants.", "Each phonon's rate of scattering is the T-matrix's, which holds to all orders for one defect in an endless crystal (after Mingo and others, 2010). It's averaged over the defect's orientations, multiplied by the concentration, and added to the phonon's other rates. A rate that is given for a frequency is a weighted mean over the phonons within about 12% of it, each scaled to it as the fourth power (or within about 20% and as the square, for the pure crystal's). So near a sharp resonance it can be far from the rate at that very frequency. Mass and bonds interfere, so their separate parts don't add up to the whole. A resonance here is a frequency at which one scattering channel's phase shift rises through an odd multiple of π/2, where that channel scatters as strongly as it can. It may be sharp or very broad, and is counted only if the shift goes on by at least 0.1π before it falls back. The shifts are found with the crystal's spectrum smoothed over about 0.2% of its highest frequency, so a resonance that needs a sharper feature of that spectrum, such as a flat band's edge, isn't counted. In 200 tests on coarser grids of frequencies and wavevectors, 96% gave the same result within 3%. In the others the lowest resonance moved by up to 60%, or was found on only one grid.", "The pure crystal was relaxed in each method, at 0 K and with no thermal expansion. HSE06's was relaxed in r²SCAN with the hybrid's change in the forces and stress added, as found in a supercell of 64 atoms.", "Its harmonic force constants come from moving each atom by ±0.02 Å, in r²SCAN in a supercell of 216 atoms. HSE06's and PBEsol's are those, plus the method's own difference from r²SCAN in 64 atoms. Each supercell has one k-point, away from Γ, and a cutoff of 420 eV. The dipoles' long-range part has VASP's Born charges in PBEsol, and the electronic permittivity in r²SCAN from our DFT code.", "Its third- and fourth-order constants were fitted to the forces in small, randomly shaken supercells, in r²SCAN and in PBEsol. HSE06 has no fit of its own. It takes r²SCAN's, with the third order multiplied by 1.04, the ratio of the two methods' cubic forces in one shaken supercell.", "The conductivity is the lattice's alone, with three-phonon, four-phonon and natural isotope scattering, and is a mean over directions unless one is named. Relaxation times were summed over a mesh of 29,791 wavevectors, except in the three lowest branches, which our own script summed over 6,000 distinct ones that crowd towards Γ. There the three- and four-phonon rates are interpolated, with the three-phonon ones near Γ calculated on meshes two and four times as fine. For longer waves than were calculated, both are taken to fall as the square of the frequency. What the full solution of the Boltzmann equation adds to the relaxation times' result was taken from a mesh of 9,261 wavevectors, and the tunnelling between branches was added."], "known_error": "This method missed our pass mark against measurements at 300 K. For 11 impurities that give few free carriers, r²SCAN's added thermal resistivity is typically off by a factor of 1.6, either way, where the mark was 1.5. The worst three are off by 2.5 to 3, and the conductivity itself typically by 22%. Of 21 pairs of their samples that differ clearly, 15 are in the right order. A twelfth impurity gave no result. It's much worse for dopants that give free carriers. For five in Si, 3C-SiC and GaN, the measured added resistivity is typically four times r²SCAN's, and can be far more, probably because the carriers' own scattering is left out. So these values aren't those of a crystal with that many free carriers. The change in the force constants is cut off beyond the nearest atoms, in every method alike. Against r²SCAN's own forces for a frozen sound wave, on ten dopants, that put the bonds' part of the scattering off by about 10% in the middle of the acoustic band, and by a typical factor of 1.5 (2.7 at worst) at the lowest frequencies tested, either way. Against published calculations of 12 defects, r²SCAN's added resistivity is within 40% for nine. For three shallow dopants it's about two to four times smaller than theirs, which we haven't explained."}, "results": {"r²SCAN": {"mean_conductivity_at_300_K_without_free_carriers_W_per_m_K": {"pure": 1450, "1e17 per cm³": 1390, "1e18 per cm³": 1040, "1e19 per cm³": 357, "1e20 per cm³": 91.4, "1e21 per cm³": 26.5}, "defects_per_cm3_that_lower_it_by": {"a tenth": 2.7e+17, "half": 2.7e+18}, "with_1e20_defects_per_cm3": {"fall_at_300_K_percent": 94, "added_thermal_resistivity_at_300_K_m_K_per_kW": 10, "other_conductivities_W_per_m_K": {"at 200 K": {"pure": 2620, "with_defects": 123}, "at 400 K": {"pure": 882, "with_defects": 76.6}, "at 600 K": {"pure": 435, "with_defects": 61.5}, "with boundaries that limit free paths to 20 nm, at 300 K": {"pure": 24.7, "with_defects": 15.4}, "with boundaries that limit free paths to 100 nm, at 300 K": {"pure": 111, "with_defects": 31.9}, "with boundaries that limit free paths to 1000 nm, at 300 K": {"pure": 617, "with_defects": 51.6}}, "below_which_half_of_the_heat_is_carried_by_relaxation_times_at_300_K": {"frequency_THz": {"pure": 5.7}, "free_path_nm": {"pure": 870}}, "mean_scattering_rates_of_phonons_at_300_K_per_ns": {"1.5 THz": {"by_the_defects": 1.4, "in_the_pure_crystal": 3.8}, "2 THz": {"by_the_defects": 4.5, "in_the_pure_crystal": 7.9}, "3 THz": {"by_the_defects": 27, "in_the_pure_crystal": 8.1}, "4 THz": {"by_the_defects": 92, "in_the_pure_crystal": 4.7}, "6 THz": {"by_the_defects": 98, "in_the_pure_crystal": 3.8}, "8 THz": {"by_the_defects": 95, "in_the_pure_crystal": 9.2}}}, "lowest_resonance": "none up to 8.8 THz, below which over 90% of the pure crystal's heat is carried", "the_neighbours_of_the_empty_site": [{"to": "4 B", "distance_Å": 2.22}], "As's_neighbours_in_the_pure_crystal": [{"to": "4 B", "distance_Å": 2.07, "stretching_constant_eV_per_Å2": 8.2}]}, "HSE06": {"mean_conductivity_at_300_K_without_free_carriers_W_per_m_K": {"pure": 1620, "1e17 per cm³": 1550, "1e18 per cm³": 1130, "1e19 per cm³": 371, "1e20 per cm³": 93.9, "1e21 per cm³": 26.5}, "defects_per_cm3_that_lower_it_by": {"a tenth": 2.4e+17, "half": 2.4e+18}, "with_1e20_defects_per_cm3": {"fall_at_300_K_percent": 94, "added_thermal_resistivity_at_300_K_m_K_per_kW": 10, "other_conductivities_W_per_m_K": {"at 200 K": {"pure": 2810, "with_defects": 127}, "at 400 K": {"pure": 1010, "with_defects": 78.6}, "at 600 K": {"pure": 505, "with_defects": 63.4}, "with boundaries that limit free paths to 20 nm, at 300 K": {"pure": 25.3, "with_defects": 15.7}, "with boundaries that limit free paths to 100 nm, at 300 K": {"pure": 114, "with_defects": 32.4}, "with boundaries that limit free paths to 1000 nm, at 300 K": {"pure": 657, "with_defects": 52.2}}, "below_which_half_of_the_heat_is_carried_by_relaxation_times_at_300_K": {"frequency_THz": {"pure": 5.8}, "free_path_nm": {"pure": 960}}, "mean_scattering_rates_of_phonons_at_300_K_per_ns": {"1.5 THz": {"by_the_defects": 1.4, "in_the_pure_crystal": 3.2}, "2 THz": {"by_the_defects": 4.8, "in_the_pure_crystal": 6.8}, "3 THz": {"by_the_defects": 30, "in_the_pure_crystal": 7.6}, "4 THz": {"by_the_defects": 100, "in_the_pure_crystal": 4.7}, "6 THz": {"by_the_defects": 100, "in_the_pure_crystal": 3.5}, "8 THz": {"by_the_defects": 97, "in_the_pure_crystal": 8.4}}}, "lowest_resonance": "none up to 8.9 THz, below which over 90% of the pure crystal's heat is carried", "the_neighbours_of_the_empty_site": [{"to": "4 B", "distance_Å": 2.21}], "As's_neighbours_in_the_pure_crystal": [{"to": "4 B", "distance_Å": 2.06, "stretching_constant_eV_per_Å2": 8.9}]}, "PBEsol": {"mean_conductivity_at_300_K_without_free_carriers_W_per_m_K": {"pure": 1250, "1e17 per cm³": 1200, "1e18 per cm³": 927, "1e19 per cm³": 340, "1e20 per cm³": 89.4, "1e21 per cm³": 25.3}, "defects_per_cm3_that_lower_it_by": {"a tenth": 3.1e+17, "half": 3.1e+18}, "with_1e20_defects_per_cm3": {"fall_at_300_K_percent": 93, "added_thermal_resistivity_at_300_K_m_K_per_kW": 10, "other_conductivities_W_per_m_K": {"at 200 K": {"pure": 2250, "with_defects": 121}, "at 400 K": {"pure": 770, "with_defects": 74.6}, "at 600 K": {"pure": 382, "with_defects": 59.6}, "with boundaries that limit free paths to 20 nm, at 300 K": {"pure": 24.3, "with_defects": 15.0}, "with boundaries that limit free paths to 100 nm, at 300 K": {"pure": 108, "with_defects": 30.8}, "with boundaries that limit free paths to 1000 nm, at 300 K": {"pure": 569, "with_defects": 49.6}}, "below_which_half_of_the_heat_is_carried_by_relaxation_times_at_300_K": {"frequency_THz": {"pure": 5.4}, "free_path_nm": {"pure": 840}}, "mean_scattering_rates_of_phonons_at_300_K_per_ns": {"1.5 THz": {"by_the_defects": 1.6, "in_the_pure_crystal": 3.5}, "2 THz": {"by_the_defects": 5.5, "in_the_pure_crystal": 7.3}, "3 THz": {"by_the_defects": 34, "in_the_pure_crystal": 6.9}, "4 THz": {"by_the_defects": 100, "in_the_pure_crystal": 4.9}, "6 THz": {"by_the_defects": 100, "in_the_pure_crystal": 4.0}, "8 THz": {"by_the_defects": 87, "in_the_pure_crystal": 11}}}, "lowest_resonance": "none up to 8.4 THz, below which over 90% of the pure crystal's heat is carried", "the_neighbours_of_the_empty_site": [{"to": "4 B", "distance_Å": 2.21}], "As's_neighbours_in_the_pure_crystal": [{"to": "4 B", "distance_Å": 2.07, "stretching_constant_eV_per_Å2": 8.4}]}}, "agreement": "At 300 K, 1e20 of these defects per cm³ lower the mean conductivity by 94% in r²SCAN, 94% in HSE06 and 93% in PBEsol. So the methods agree closely on the added resistivity, whose largest value is 1.04 times the smallest. None of them has a resonance in the range that was searched.", "structure": {"host": {"cell_in_Å": {"r²SCAN": {"a": 4.787}, "HSE06": {"a": 4.768}, "PBEsol": {"a": 4.778}}, "sites_in_r²SCAN": [["B", "4a", 0.0, 0.0, 0.0], ["As", "4c", 0.25, 0.25, 0.25]], "starting_structure": "a measured one from the Crystallography Open Database"}, "nearby_atoms_in_r²SCAN_in_Å_from_the_empty_site_with_x_along_a_and_y_in_the_plane_of_a_and_b": [["B", -1.28, -1.28, -1.28], ["B", 1.28, -1.28, 1.28], ["B", -1.28, 1.28, 1.28], ["B", 1.29, 1.29, -1.29], ["As", 2.38, 2.38, 0.02], ["As", -2.38, -2.38, 0.01], ["As", -2.38, 0.02, -2.38], ["As", -0.02, 2.38, -2.38], ["As", 2.38, 0.02, 2.38], ["As", -0.01, -2.38, 2.38], ["As", 2.38, -2.38, -0.02], ["As", 0.02, -2.38, -2.38], ["As", 2.38, -0.02, -2.38], ["As", -2.38, 2.38, -0.02], ["As", -2.38, -0.01, 2.38], ["As", 0.02, 2.38, 2.38]]}, "notes": {"on all the methods": ["These values are for this defect alone, spread at random, with no clusters or precipitates. The higher concentrations may be far more than the crystal can dissolve.", "A charged defect comes with free carriers or with other defects that balance its charge, and their own scattering is left out, as is any heat that carriers conduct. For a shallow dopant, the free carriers can scatter more than the dopant does.", "Spin–orbit coupling is left out.", "In r²SCAN, the added resistivity at 1e20 per cm³ changes by 6% without the finest mesh of wavevectors, by relaxation times, and by 6% if the second neighbours' own force constants come from the strain alone.", "In the small supercell, one k-point leaves a force of up to 0.11 eV/Å in r²SCAN on the structure that was relaxed with several. So the defect feels its periodic images strongly there, and the other methods' differences from r²SCAN are less sure.", "The pure crystal's own force constants and scattering rates were calculated once beforehand, in 80 core-hours, which the runs below leave out.", "VASP prints its BRMIX warning once in a charged cell's first, rough run, since that starts from neutral atoms' density. That one is harmless."], "on PBEsol": ["Left free, it lost some of the symmetry of r²SCAN's structure in the small supercell, but gained only 2 meV by that. The single k-point lacks that symmetry too and is the likely cause, so it was relaxed again with the symmetry held, and that is the structure used."]}, "run_times": ["r²SCAN relaxation in VASP, 4 runs (63 to 215 atoms): 209 to 346 s each on 32 vCPUs (AMD EPYC, Intel Xeon).", "r²SCAN relaxation in VASP (63 atoms): 36 s on 16 vCPUs (Intel Xeon).", "r²SCAN force constants in VASP (63 atoms): 326 s on 16 vCPUs (AMD EPYC).", "the change in the force constants, and the supercell's stability, 4 runs: 1 to 2 s each on 4 vCPUs (AMD EPYC).", "r²SCAN force constants in VASP (215 atoms): 1,361 s on 32 vCPUs (AMD EPYC).", "the change in the force constants, matched between the supercells, 3 runs: 1 to 2 s each on 4 vCPUs (Intel Xeon).", "the T-matrix, and the Boltzmann equation in phono3py, 3 runs: 238 to 370 s each on 16 vCPUs (AMD EPYC, Intel Xeon).", "the scattering's phase shifts, for any resonances, 3 runs: 61 to 123 s each on 16 vCPUs (AMD EPYC, Intel Xeon).", "HSE06 relaxation in VASP (63 atoms): 321 s on 16 vCPUs (AMD EPYC).", "HSE06 force constants in VASP (63 atoms): 377 s on 16 vCPUs (AMD EPYC).", "PBEsol relaxation in VASP, 2 runs (63 atoms): 34 to 49 s each on 16 vCPUs (AMD EPYC, Intel Xeon).", "PBEsol force constants in VASP (63 atoms): 74 s on 16 vCPUs (AMD EPYC)."]}